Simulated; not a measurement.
{"formula": "Hg2CdO2(SO4)", "space_group": "P-1", "property": "refractive index and optical absorption", "method": {"name": "r²SCAN by independent particles, moved to HSE06's gap, without excitons, local fields, phonons or spin–orbit coupling", "program": "dft", "known_error": "In our tests on 54 crystals with direct gaps over 1.2 eV, it missed the refractive index measured below the gap by 3% on average, while Abbe numbers were about a quarter too high, and absorption near the edge was often only half the measured."}, "notes": ["Local fields, which are strong in a molecule or a molecular ion, would lower the index most along its bonds, and can halve the birefringence. If p, d or f levels of Hg form a band edge, spin–orbit coupling mixes them, which can brighten a weak or forbidden transition, though not one that parity forbids, and can shrink the spread between polarisations.", "The onsets share the error of HSE06's gap. In our tests on 31 oxides and halides of Zn, Cd, Ga, In, Ge, Sn or Sb, HSE06's gap was nearly always narrower than the measured one, by 0.55 eV on average.", "The remaining notes are on the crystal's structure and ground state.", "The gap of an oxide of Zn, Cd, In or tetravalent Sn in r²SCAN is often half the real one."], "values": {"refractive_index_at_long_wavelengths": 1.89, "electronic_permittivity": 3.57, "refractive_index_at_589_nm": 1.93, "refractive_index_at_589_nm_by_polarisation": {"at 27° from c": 1.82, "nearly perpendicular to the ac plane": 1.92, "along a": 2.03}, "birefringence_at_long_wavelengths": 0.195, "birefringence_at_589_nm": 0.214, "abbe_number": 33, "onset_of_direct_absorption_at_1_per_μm_eV": 4.18, "onset_above_band_gap_eV": 1.08, "onset_of_direct_absorption_at_10_per_μm_eV": 5.25, "direct_absorption_at_589_nm_per_μm": 0, "efficiency_of_an_ideal_solar_cell_0.5_μm_thick_by_direct_absorption_percent": 0.2}, "structure": {"cell": {"a": 6.803, "b": 7.216, "c": 7.41, "alpha": 73.37, "beta": 66.46, "gamma": 63.3}, "sites": [["Hg", "2i", 0.1577, 0.3605, 0.2851], ["Hg", "2i", 0.3401, 0.6358, 0.7162], ["Cd", "2i", 0.3313, 0.1297, 0.7226], ["S", "2i", 0.2066, 0.8661, 0.195], ["O", "2i", 0.0352, 0.104, 0.6753], ["O", "2i", 0.1478, 0.4703, 0.7644], ["O", "2i", 0.2069, 0.0645, 0.0617], ["O", "2i", 0.3059, 0.691, 0.0806], ["O", "2i", 0.3439, 0.8203, 0.3274], ["O", "2i", 0.4508, 0.2015, 0.3636]], "relaxed_in": "r²SCAN", "starting_structure": "a measured one from the Crystallography Open Database"}, "ground_state": {"method": "r²SCAN", "program": "dft", "energy_above_hull_meV_per_atom": 0, "magnetic_order": "none"}, "notes_on_the_results": {"notes": ["Every transition is moved up by 1.18 eV, which makes the least direct gap 3.25 eV, as in HSE06. The band gap in HSE06 is 3.10 eV, and without phonons nothing is absorbed between the two.", "The transition across r²SCAN's least direct gap, at Γ, is forbidden or nearly so: its Kane energy 2|p|²/m is under 0.01 eV. The first transition at that point whose mean Kane energy is 1 eV or more lies 2.04 eV higher.", "Direct absorption that is under 1 per μm, but can still matter in a thick piece, begins at the least direct gap of 3.25 eV.", "Some polarisation reaches 1 per μm at 4.02 eV, and at 4.32 eV all of them do, a spread of 0.31 eV. The first polarisation lies nearly perpendicular to the ab plane and the last at 15° from a, 78° apart.", "Up to 10 eV, the mean ε₂, smoothed, has peaks of 3.0 at 6.6 eV, 2.9 at 7.3 eV and 3.5 at 9.7 eV.", "Sunlight (AM1.5G) offers 1.3 mA/cm² above the band gap of 3.10 eV, of which a film 500 nm thick on a mirror, with no reflection at its front, absorbs 0.1 by direct transitions. With only the radiative loss of a perfect absorber with that gap, a film's efficiency would be 0.2%."]}, "run_times": {"this_property": ["HSE06 single point with band energies (20 atoms, 36 k-points, bands at 6 k-points): 47 s on 16 vCPUs (AMD EPYC).", "r²SCAN single point with independent-particle optics, 2 runs (20 atoms, 4×4×4 k-mesh): 18 s (1 k-point for the optics, 30 empty bands) and 4.3 min (63 empty bands) on 16 vCPUs (AMD EPYC).", "Together these used 86 vCPU-minutes."]}}